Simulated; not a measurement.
{"formula": "CaAu", "space_group": "Pnma", "property": "plasma frequency and Fermi velocity", "method": {"name": "r²SCAN", "program": "The DFT code and BoltzTraP2 26.3.1", "known_error": "In our tests on 28 metals, its plasma frequencies missed the measured ones by 13% in the median and were mostly too high, most of all in the magnets Fe and FeSn, at 1.7 and 2.6 times the measured."}, "notes": ["BoltzTraP2 interpolated the bands from 180 irreducible k-points. The sums over the Fermi surface are at 300 K, without spin–orbit coupling. The plasma frequency is Drude's, unscreened. All electrons are taken to have one mean free path λ, which isn't calculated. Correlations that make electrons heavier are left out."], "values": {"plasma_frequency_eV": 4.09, "rms_fermi_velocity_1e5_m_per_s": 5.84, "resistivity_times_mean_free_path_1e-16_ohm_m2": 18.4, "lowest_plasma_frequency_eV": 3.43, "highest_plasma_frequency_eV": 4.55, "resistivity_times_mean_free_path_along_best_axis_1e-16_ohm_m2": 15.1, "resistivity_times_mean_free_path_along_worst_axis_1e-16_ohm_m2": 26.4}, "structure": {"cell": {"a": 7.487, "b": 4.578, "c": 5.859}, "sites": [["Ca", "4c", 0.1808, 0.25, 0.1366], ["Au", "4c", 0.0403, 0.25, 0.6429]], "relaxed_in": "r²SCAN", "starting_structure": "a calculated one from the Alexandria database"}, "ground_state": {"method": "r²SCAN", "program": "dft", "energy_above_hull_meV_per_atom": 0, "magnetic_order": "none"}, "notes_on_the_results": {"notes": ["The plasma frequency is 4.55 eV along b, 4.21 along a and 3.43 along c, with a root mean square of 4.09. On their own k-mesh, these sums have 0.47 states per eV and atom at the Fermi level.", "The resistivity times λ is 15.1 × 10⁻¹⁶ Ω m² along b, 17.1 along a and 26.4 along c, with a harmonic mean of 18.4."]}, "run_times": {"this_property": ["r²SCAN single point with band energies (8 atoms, 224 k-points, bands at 81 k-points): 39 s on 4 vCPUs (Intel Xeon).", "r²SCAN single point with band energies, 2 runs (8 atoms, 224 k-points): 7 s (bands at 180 k-points) and 9 s (bands at 320 k-points) on 16 vCPUs (AMD EPYC).", "BoltzTraP2, band interpolation and Boltzmann transport, 2 runs (8 atoms, 6 bands): 4 s (180 irreducible k-points) and 5 s (81 irreducible k-points) on 4 vCPUs (AMD EPYC).", "Together these used 7.5 vCPU-minutes."]}}